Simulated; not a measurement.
{"formula": "Sr2BiI", "space_group": "R-3m", "property": "band gap", "method": {"name": "HSE06, without phonons or spin–orbit coupling, but for the values that name the coupling", "program": "dft", "known_error": "In our tests on 56 compounds of Tl, Pb or Bi, HSE06 without spin–orbit coupling missed the measured gap by 0.5 eV on average, and was usually too wide."}, "notes": ["The change that spin–orbit coupling makes to the gap is from HSE06 made self-consistent with it.", "In our tests on 16 gaps under 4 eV, HSE06 with the coupling was 0.2 eV narrower than measured on average, and it can be 1 eV narrower in an ionic crystal.", "Coordinates of k are in the reciprocal axes of the conventional cell."], "structure": {"cell": {"a": 4.887, "c": 23.36}, "sites": [["Sr", "6c", 0, 0, 0.2613], ["Bi", "3a", 0, 0, 0], ["I", "3b", 0, 0, 0.5]], "relaxed_in": "r²SCAN+rVV10", "starting_structure": "a calculated one, made by putting other elements into a structure from the Materials Project or the Crystallography Open Database and relaxing it with the learned potential PET-OMat"}, "values": {"band_gap_eV": 1.56, "gap_type": "indirect, but nearly direct", "valence_top_at": "Γ", "conduction_bottom_at": "zone-boundary point k = (0, 0.5, 1)", "least_direct_gap_eV": 1.58, "least_direct_gap_at": "Γ", "band_gap_with_spin_orbit_eV": 1.03, "least_direct_gap_with_spin_orbit_eV": 1.06}, "ground_state": {"method": "r²SCAN+rVV10", "program": "dft", "energy_above_hull_meV_per_atom": 14, "band_gap_eV": 1.26, "band_gap_with_spin_orbit_eV": 0.78, "magnetic_order": "none"}, "notes_on_the_results": {"notes": ["The remaining notes are on the crystal's structure and ground state.", "The crystal lies 14 meV per atom above another structure of this formula, one from Alexandria in space group C2/c."]}, "run_times": {"this_property": ["HSE06 single point with band energies, 2 runs (4 atoms): 8 s (25 k-points, bands at 1 k-point) and 18 s (108 k-points, bands at 2 k-points) on 16 vCPUs (Intel Xeon).", "HSE06+SOC single point with band energies (4 atoms, 25 k-points, bands at 1 k-point): 26 s on 16 vCPUs (Intel Xeon).", "Together these used 14 vCPU-minutes."]}}